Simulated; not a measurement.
{"material": "amorphous C₈₅Si₁₅ at 2.106 g/cm³", "family": "covalent amorphous films", "design": {"base": "C", "second": "Si", "second_percent": 15, "third": null, "third_percent": 0, "fourth": null, "fourth_percent": 0, "packing": 69}, "nominal_atomic_percent": {"C": 85.0, "Si": 15.0}, "method": "One cell of this glass, which learned potentials quenched from the melt and DFT then relaxed. One cell's values scatter about the glass's. Springs hindered gas molecules from forming while it was hot, and where there is Si they also hinder any O from bonding to C or H. The density is an input. So fast a quench leaves far more dangling bonds than a real film has, and the composition may really crystallise or unmix. VASP then calculated the cells in r²SCAN+rVV10 at one k-point, without spin. A cell counts as relaxed if no force is over 0.15 eV/Å. A learned potential proposes how the ions follow a strain or a field, and directions in which it slides are pinned. That can leave one cell's modulus a fifth too high. The moduli are Voigt's averages, an upper bound. Neighbours are counted within 0.4 Å of the sum of their covalent radii but not across four-membered rings, and their means are over the atoms other than hydrogen. The mean bond length averages each kind of bond's median, and leaves out bonds to hydrogen. The formation energy is from the elements' crystals and molecules, whose runs had their own cutoff and k-meshes, with no correction. The electrons' responses are plain r²SCAN's. The spectrum is of independent electrons on a finer mesh, with the empty bands raised by HSE06's shift. The index is at 633 nm, from ε∞ in a finite field, with that spectrum's dispersion. A defect's absorption can pull a cell's index below √ε∞.", "check_against_measurements": {"summary": "Against measurements on deposited films, at their measured densities, this method's mean error, and its root-mean-square error in a change, were: Young's modulus 15% high and 31% (9 cases, and 4 with no value); index 31% high and 76% (10 cases, and 7 with no value); dielectric constant κ 4% low and 23% (13 cases, and 1 with no value). Over amorphous materials of all sorts, they were 1% high and 2% for 50 bond lengths, and 1% high and 13% for 53 coordination numbers. The index did no better than predicting no change. No formation energy or thermal conductivity was compared.", "properties": {"Young's modulus": {"bar": "missed, with an error in a change of 31%, against a bar of 22% and 143% for predicting no change", "least_change_taken_as_resolved": "37%"}, "dielectric constant κ": {"bar": "missed, with an error in a change of 23%, against a bar of 15% and 40% for predicting no change", "least_change_taken_as_resolved": "27%"}, "mean bond length": {"bar": "missed, with an error in a change of 2.7% among films, against a bar of 2% and 22% for predicting no change", "least_change_taken_as_resolved": "4%"}, "mean coordination number": {"bar": "missed, with an error in a change of 13% (15% among films), against a bar of 10% and 69% for predicting no change", "least_change_taken_as_resolved": "17%"}}, "failed": {"refractive index": "an error in a change of 76%, against a bar of 3.5% and 18% for predicting no change"}}, "atoms_in_the_cell": {"C": 85, "Si": 15}, "density_g_per_cm3": 2.106, "youngs_modulus_gpa": 178.189, "mean_coordination": 3.2, "mean_bond_length_angstrom": 1.617, "formation_energy_ev_per_atom": 0.591, "pressure_gpa": -4.944, "bulk_modulus_gpa": 110.057, "shear_modulus_gpa": 72.425, "hse06_gap_between_levels_at_gamma_ev": 0.38, "failures": ["It gave no response to a field. The electrons didn't reach self-consistency."], "structure_from_the_learned_potential": {"cubic_cell_side_angstrom": 10.438, "positions_angstrom": {"C": [[2.289, 4.83, 5.793], [2.82, 3.575, 9.071], [0.716, 9.927, 1.153], [2.568, 10.186, 4.539], [8.244, 5.516, 2.568], [1.334, 1.446, 5.652], [7.776, 2.062, 0.218], [1.516, 0.253, 8.102], [6.958, 9.342, 2.046], [1.133, 4.974, 5.067], [8.345, 9.369, 2.523], [1.029, 2.483, 2.249], [1.943, 4.242, 0.769], [6.086, 1.79, 3.434], [6.359, 4.354, 6.795], [6.437, 0.8, 6.178], [6.152, 2.163, 5.883], [1.468, 9.797, 6.96], [7.715, 8.47, 6.21], [4.947, 0.82, 3.511], [4.089, 8.154, 5.111], [3.134, 7.072, 5.086], [5.576, 9.899, 0.084], [8.55, 9.485, 6.711], [6.125, 8.246, 2.338], [7.235, 6.212, 5.451], [0.915, 8.769, 9.514], [9.814, 4.315, 6.444], [6.902, 2.001, 2.35], [1.022, 5.697, 3.869], [8.709, 4.474, 0.36], [0.172, 3.068, 4.305], [6.019, 3.001, 6.989], [2.87, 4.583, 10.126], [6.357, 8.813, 5.802], [2.213, 2.314, 9.19], [8.116, 3.293, 0.881], [4.927, 10.333, 4.513], [6.943, 3.967, 4.395], [4.807, 0.733, 10.086], [0.703, 1.782, 4.47], [3.547, 5.789, 9.943], [9.312, 6.57, 6.878], [6.341, 2.668, 4.552], [1.803, 0.059, 5.691], [2.409, 3.664, 6.705], [10.378, 7.407, 6.929], [7.573, 4.315, 3.093], [1.955, 1.742, 0.123], [6.594, 10.296, 1.056], [0.788, 4.894, 2.747], [5.463, 7.858, 5.327], [8.861, 5.545, 1.254], [3.129, 4.095, 7.817], [1.438, 5.282, 1.535], [9.185, 10.413, 2.572], [1.255, 0.367, 0.192], [1.875, 1.631, 8.003], [3.81, 9.448, 4.705], [3.53, 7.047, 0.265], [1.612, 2.84, 1.056], [0.024, 4.026, 5.342], [8.08, 7.029, 6.174], [0.55, 8.5, 0.481], [5.199, 1.543, 9.07], [6.022, 5.347, 7.856], [6.92, 4.788, 5.564], [7.12, 1.221, 1.137], [8.942, 7.967, 2.648], [9.382, 5.129, 7.379], [2.509, 0.603, 3.374], [8.029, 6.874, 2.983], [5.98, 10.165, 5.494], [1.801, 2.322, 6.745], [0.52, 3.52, 3.024], [1.089, 1.146, 3.088], [1.28, 10.104, 9.37], [6.659, 7.274, 3.325], [3.711, 0.923, 2.686], [0.218, 10.344, 2.534], [6.274, 6.916, 4.575], [5.853, 2.388, 8.332], [3.254, 5.914, 5.862], [7.602, 3.243, 2.206], [6.942, 5.696, 8.804]], "Si": [[1.407, 8.007, 7.889], [10.201, 9.09, 6.145], [3.622, 7.571, 8.759], [0.014, 8.758, 3.75], [8.449, 4.543, 8.895], [7.545, 0.303, 7.58], [3.606, 1.229, 0.893], [1.867, 7.302, 3.712], [4.146, 5.671, 7.623], [1.977, 7.106, 1.348], [5.172, 8.017, 0.737], [9.246, 7.394, 0.849], [7.091, 7.239, 9.89], [7.761, 2.267, 8.842], [6.254, 9.139, 8.876]]}}, "structure_relaxed_by_dft": {"cubic_cell_side_angstrom": 10.438, "positions_angstrom": {"C": [[2.318, 4.756, 5.731], [2.833, 3.561, 9.04], [0.62, 9.928, 1.1], [2.51, 10.115, 4.476], [8.213, 5.541, 2.592], [1.29, 1.408, 5.63], [8.139, 1.982, 0.312], [1.505, 0.214, 8.076], [6.87, 9.249, 2.031], [1.147, 4.905, 5.052], [8.241, 9.314, 2.463], [1.008, 2.461, 2.223], [1.928, 4.238, 0.741], [6.143, 1.76, 3.443], [6.423, 4.386, 6.785], [6.414, 0.81, 6.213], [6.161, 2.19, 5.886], [1.49, 9.757, 6.935], [7.704, 8.495, 6.235], [4.928, 0.846, 3.542], [4.054, 8.144, 5.153], [3.115, 7.06, 5.058], [5.57, 10.06, 0.123], [8.563, 9.528, 6.676], [6.013, 8.19, 2.352], [7.238, 6.254, 5.437], [0.854, 8.722, 9.471], [9.798, 4.309, 6.438], [7.093, 1.916, 2.448], [0.98, 5.666, 3.856], [8.785, 4.492, 0.401], [0.128, 3.051, 4.262], [6.097, 3.033, 6.994], [2.849, 4.569, 10.104], [6.303, 8.807, 5.959], [2.226, 2.286, 9.164], [8.29, 3.234, 0.937], [4.892, 10.335, 4.555], [6.926, 3.995, 4.38], [4.917, 0.991, 10.203], [0.653, 1.772, 4.448], [3.49, 5.803, 9.967], [9.299, 6.568, 6.851], [6.341, 2.691, 4.55], [1.728, 0.006, 5.654], [2.446, 3.606, 6.659], [10.396, 7.375, 6.882], [7.572, 4.31, 3.095], [1.936, 1.694, 0.084], [6.658, 10.257, 1.072], [0.76, 4.887, 2.723], [5.416, 7.836, 5.441], [8.9, 5.555, 1.292], [3.173, 4.059, 7.776], [1.387, 5.281, 1.486], [8.888, 0.05, 2.203], [1.187, 0.348, 0.143], [1.915, 1.577, 7.976], [3.784, 9.45, 4.716], [3.478, 7.075, 0.277], [1.641, 2.81, 1.041], [10.433, 4.004, 5.327], [8.087, 7.061, 6.161], [0.482, 8.462, 0.46], [5.325, 1.735, 9.166], [6.075, 5.364, 7.841], [6.931, 4.826, 5.542], [7.66, 0.97, 1.367], [8.889, 7.989, 2.688], [9.417, 5.152, 7.379], [2.453, 0.558, 3.33], [7.954, 6.865, 3.014], [5.915, 10.16, 5.578], [1.845, 2.26, 6.703], [0.479, 3.502, 2.974], [1.013, 1.131, 3.041], [1.216, 10.065, 9.336], [6.557, 7.249, 3.337], [3.681, 0.981, 2.738], [0.045, 10.367, 2.449], [6.22, 6.955, 4.628], [6.07, 2.46, 8.374], [3.28, 5.874, 5.8], [7.724, 3.195, 2.269], [6.974, 5.739, 8.804]], "Si": [[1.417, 7.946, 7.872], [10.202, 9.052, 6.099], [3.607, 7.472, 8.754], [10.419, 8.766, 3.688], [8.513, 4.577, 8.949], [7.626, 0.372, 7.563], [3.632, 1.452, 0.961], [1.795, 7.292, 3.704], [4.187, 5.624, 7.5], [1.891, 7.133, 1.309], [5.083, 8.061, 0.72], [9.212, 7.414, 0.859], [7.029, 7.291, 9.903], [7.939, 2.257, 8.938], [6.303, 9.272, 8.909]]}}, "run_times": ["melt and quenches on learned NEPs in LAMMPS, and an anneal on PET-MAD-S 1.6, 6 runs (100 atoms): 2,613 to 5,685 s each on 4 vCPUs (AMD EPYC, Intel Xeon).", "r²SCAN+rVV10 relaxation in VASP, 5 runs (100 atoms): 238 to 794 s each on 16 vCPUs (AMD EPYC, Intel Xeon).", "a step, with no result, 3 runs: 70 to 4,173 s each on 16 vCPUs (AMD EPYC, Intel Xeon).", "r²SCAN+rVV10 elastic constants in VASP, 5 runs (100 atoms): 501 to 1,278 s each on 16 vCPUs (AMD EPYC, Intel Xeon).", "HSE06 levels in VASP, 3 runs (100 atoms): 64 to 134 s each on 16 vCPUs (AMD EPYC).", "r²SCAN optical spectrum in VASP, 3 runs (100 atoms): 288 to 482 s each on 16 vCPUs (AMD EPYC, Intel Xeon)."]}